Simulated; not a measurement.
{"formula": "MnHfBr6", "space_group": "P-31c", "property": "band gap", "method": {"name": "HSE06, without phonons or spin–orbit coupling, but for the values that name the coupling", "program": "dft", "known_error": "We have no test on such magnets, and in our tests on 44 magnetic insulators of 3d metals HSE06 missed the measured gap by 0.7 eV on average."}, "notes": ["HSE06's band edges were sought on its k-mesh, at points where the ground state's bands lie at or near their edges, and where its own levels pointed to a narrower gap. So a place that symmetry doesn't fix is usually taken from those bands, and is only rough.", "Excitations within a partly filled d shell can absorb light far below this gap.", "That is with the moments along c, and is only an estimate, since a magnet's band edges may be other states in the two methods.", "Coordinates of k are in the reciprocal axes of the conventional cell.", "The remaining notes are on the crystal's structure and ground state.", "r²SCAN+U+rVV10 can choose the wrong magnetic order, or give one to a crystal that really has none."], "structure": {"cell": {"a": 6.648, "c": 12.437}, "sites": [["Mn", "2a", 0, 0, 0.25], ["Hf", "2c", "1/3", "2/3", 0.25], ["Br", "12i", 0.0189, 0.3418, 0.1277]], "relaxed_in": "r²SCAN+U+rVV10 (U = 1.7 eV on Mn)", "starting_structure": "a calculated one, made by putting other elements into a structure from the Materials Project or the Crystallography Open Database and relaxing it with the learned potential PET-OMat"}, "values": {"band_gap_eV": 3.86, "gap_type": "indirect", "valence_top_at": "near k = (0.14, 0.14, 0.17)", "conduction_bottom_at": "M", "least_direct_gap_eV": 3.89, "least_direct_gap_at": "M", "band_gap_with_spin_orbit_eV": 3.76, "sizes_of_the_largest_moments_within_atomic_spheres_μB": {"Mn": 4.55}}, "ground_state": {"method": "r²SCAN+U+rVV10", "program": "dft", "energy_above_hull_meV_per_atom": 0, "band_gap_eV": 3.12, "band_gap_with_spin_orbit_eV": 3.02, "magnetic_order": "antiferromagnetic"}, "notes_on_the_results": {"notes": ["The gap with spin–orbit coupling is HSE06's, less the 0.10 eV that the coupling takes from the gap in r²SCAN+U+rVV10 on this structure."]}, "run_times": {"this_property": ["HSE06 single point with band energies (16 atoms, 12 k-points, bands at 5 k-points, spin-polarised): 2.5 min on 16 vCPUs (Intel Xeon)."]}}